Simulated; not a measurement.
{"formula": "Ca2TiIr4Ge3", "space_group": "P-4m2", "property": "Bader charges", "method": {"name": "r²SCAN, with Bader's analysis of the density", "program": "our DFT code", "known_error": "In our tests on over 100 crystals, our DFT code's and VASP's mean charges of an element differed by 0.01 e in the median, and by about 0.3 e at most, in perchlorates, where our DFT code's match a calculation with all the electrons."}, "notes": ["Sites are numbered by element in the order of the structure's list, and are given only where an element's atoms differ by 0.05 e or more.", "A Bader charge is not an oxidation state: in a salt it's usually smaller, and in an alloy it also counts how the atoms share the space.", "Our own script averages the atoms' charges, and gives any maximum of the density on a bond between two like atoms of a non-metal or metalloid to those atoms.", "Electrons between the atoms, as in an electride, count as an atom's unless the density has a maximum there.", "The values leave out spin–orbit coupling."], "structure": {"cell": {"a": 4.108, "c": 10.707}, "sites": [["Ca", "2g", 0, 0.5, 0.2612], ["Ti", "1a", 0, 0, 0], ["Ir", "1c", 0.5, 0.5, 0.5], ["Ir", "1d", 0, 0, 0.5], ["Ir", "2g", 0, 0.5, 0.8621], ["Ge", "1b", 0.5, 0.5, 0], ["Ge", "2g", 0, 0.5, 0.6274]], "relaxed_in": "r²SCAN", "starting_structure": "a calculated one from the Alexandria database"}, "values": {"mean_charges_e": {"Ca": 1.43, "Ti": 1.44, "Ir": -1.23, "Ge": 0.21}, "charges_of_unlike_sites_e": {"Ir1": -0.83, "Ir2": -0.85, "Ir3": -1.63}, "mean_basin_volumes_Å3": {"Ca": 13.0, "Ti": 10.6, "Ir": 24.2, "Ge": 15.8}}, "ground_state": {"method": "r²SCAN", "program": "our DFT code", "energy_above_hull_meV_per_atom": 8, "magnetic_order": "none"}, "run_times": {"this_property": ["Our DFT code, r²SCAN single point with Bader charges (10 atoms, 486 k-points): 44 s on 4 vCPUs (AMD EPYC)."]}}